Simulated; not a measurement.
{"formula": "UP2O6F2", "space_group": "P-3m1", "property": "effective masses", "method": {"name": "r²SCAN+rVV10 without spin–orbit coupling or phonons, as the bare bands' conductivity masses, averaged over each edge's carriers at 300 K", "program": "The DFT code and BoltzTraP2 26.3.1"}, "notes": ["A carrier's mass is the harmonic mean over directions.", "The distance to the next band is the least at one k-point, among the states within 0.1 eV of the edge.", "The masses are averaged over magnetic domains.", "The moments are held in their order, which a real crystal may have lost at 300 K. Another order, even of nearly the same energy, can halve or double a heavy mass.", "Values are capped at 50 mₑ. A heavier mass is only rough, and the interpolation's noise can make it far too light.", "In reality an actinide's 5f bands are much changed by spin–orbit coupling and by correlation, which are left out, so the figures for any edge that is made of them are only a rough guide.", "The remaining notes are on the crystal's structure and ground state.", "A partly filled 5f shell has several states in r²SCAN, and a calculation can end in one that is up to 0.1 eV per atom above the lowest, with another gap and another ranking of the magnetic orders.", "The ground state's moments on uranium are the spins alone, without the orbital moments that spin–orbit coupling brings. The real moments on uranium, and their order, may be quite different, or they may vanish.", "r²SCAN puts the filled 5f levels of uranium too high and the empty ones too low, so the real gap may be much wider than r²SCAN's, as it was by 1.5 to 2 eV in our tests of three dioxides.", "With spin–orbit coupling a gap in r²SCAN+rVV10 is usually too narrow, so it needn't be nearer the real one than the gap without.", "r²SCAN+rVV10 can choose the wrong magnetic order, or give one to a crystal that really has none."], "caution": "Some of these results are doubtful; see the notes after them.", "values": {"electron_mass_mₑ": 8.8, "electron_masses_by_direction_mₑ": {"in the ab plane": 5.8, "along c": "over 50"}, "electron_density_of_states_mass_mₑ": 15, "effective_density_of_conduction_states_at_300_K_per_cm3": 1.4e+21, "distance_to_the_next_conduction_band_of_its_spin_eV": 0.05, "hole_mass_mₑ": 22, "hole_masses_by_direction_mₑ": {"in the ab plane": 14, "along c": "over 50"}, "hole_density_of_states_mass_mₑ": 18, "effective_density_of_valence_states_at_300_K_per_cm3": 1.9e+21, "distance_to_the_next_valence_band_of_its_spin_eV": 0.09}, "structure": {"cell": {"a": 5.807, "c": 5.157}, "sites": [["U", "1a", 0, 0, 0], ["P", "2d", "1/3", "2/3", 0.3099], ["O", "6i", 0.1882, 0.8118, 0.2337], ["F", "2d", "1/3", "2/3", 0.6116]], "relaxed_in": "r²SCAN+rVV10", "starting_structure": "a calculated one, made by putting other elements into a structure from the Materials Project or the Crystallography Open Database and relaxing it with the learned potential PET-OMat"}, "ground_state": {"method": "r²SCAN+rVV10", "program": "dft", "energy_above_hull_meV_per_atom": 0, "magnetic_order": "antiferromagnetic"}, "notes_on_the_results": {"notes": ["Electrons: 5.85 mₑ in the ab plane and 4600 along c, with a harmonic mean of 8.76. Their density-of-states mass, with all bands and valleys, is 14.6 mₑ. At the edge's own wavevector, the next band of its spin lies 0.18 eV higher. Among the states within 0.1 eV of the edge, that vertical distance falls to about 0.05 eV.", "Holes: 14.4 mₑ in the ab plane and 3000 along c, with a harmonic mean of 21.6. Their density-of-states mass, with all bands and valleys, is 17.9 mₑ. At the edge's own wavevector, the next band of its spin lies 0.21 eV lower. Among the states within 0.1 eV of the edge, that vertical distance falls to about 0.09 eV.", "The gap of these bands, 1.18 eV, is well under HSE06's, 3.42, so their edges may be other states than the real ones, or have other shapes.", "The magnetic cell is twice as large as the crystal's primitive cell. That folds the bands, so the next band can be the same one, brought from another wavevector.", "The remaining notes are on the crystal's structure and ground state.", "The crystal's relaxation moved far from the starting structure.", "In its magnetic order, a distortion strains the crystal by up to 1.2% and shifts atoms by up to 0.04 Å, which is averaged out in the structure that is given."], "on_the_method": {"known_error": "We have no test on magnets or on bands as narrow as its electrons' and holes', whose masses depend strongly on the functional, and whose real carriers often hop as small polarons."}}, "run_times": {"this_property": ["r²SCAN+rVV10 single point with band energies, 5 runs (22 atoms, 144 k-points, spin-polarised): from 2.6 min (bands at 50 k-points) to 3.8 min (bands at 320 k-points) on 16 vCPUs, summing to 16 min.", "BoltzTraP2, band interpolation and Boltzmann transport (22 atoms, 10 bands, 306 irreducible k-points): 5 s on 4 vCPUs (AMD EPYC).", "Together these used 4.2 vCPU-hours."]}}